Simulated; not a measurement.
{"formula": "CrNiP2", "space_group": "Pmc2_1", "property": "plasma frequency and Fermi velocity", "method": {"name": "r²SCAN", "program": "The DFT code and BoltzTraP2 26.3.1", "known_error": "In our tests on 28 metals, its plasma frequencies missed the measured ones by 13% in the median and were mostly too high, most of all in the magnets Fe and FeSn, at 1.7 and 2.6 times the measured."}, "notes": ["BoltzTraP2 interpolated the bands from 180 irreducible k-points. The sums over the Fermi surface are at 300 K, without spin–orbit coupling. The plasma frequency is Drude's, unscreened. All electrons are taken to have one mean free path λ, which isn't calculated. Correlations that make electrons heavier are left out.", "These are the figures of the magnetic order that is given, and can change much with that order.", "The remaining notes are on the crystal's structure and ground state.", "r²SCAN puts the magnetic metals Cr, Fe and Co too low in energy beside many of their compounds, so one that has been made can seem unstable, most of all where that element is among its competing phases.", "r²SCAN can give a metal moments that are too large, or that the real one lacks, and can choose the wrong order."], "values": {"plasma_frequency_eV": 1.91, "rms_fermi_velocity_1e5_m_per_s": 2.36, "resistivity_times_mean_free_path_1e-16_ohm_m2": 35.1, "lowest_plasma_frequency_eV": 1.63, "highest_plasma_frequency_eV": 2.27, "resistivity_times_mean_free_path_along_best_axis_1e-16_ohm_m2": 27.5, "resistivity_times_mean_free_path_along_worst_axis_1e-16_ohm_m2": 42.9}, "structure": {"cell": {"a": 3.235, "b": 5.792, "c": 5.249}, "sites": [["Cr", "2a", 0, 0.0526, 0], ["Ni", "2b", 0.5, 0.4509, 0.001], ["P", "2a", 0, 0.3227, 0.3146], ["P", "2b", 0.5, 0.1822, 0.6889]], "relaxed_in": "r²SCAN", "starting_structure": "a calculated one, made by putting other elements into a structure from the Materials Project or the Crystallography Open Database and relaxing it with the learned potential PET-OMat"}, "ground_state": {"method": "r²SCAN", "program": "dft", "energy_above_hull_meV_per_atom": 44, "magnetic_order": "antiferromagnetic"}, "notes_on_the_results": {"notes": ["The plasma frequency is 2.27 eV along c, 1.76 along b and 1.63 along a, with a root mean square of 1.91. On their own k-mesh, these sums have 0.31 states per eV and atom at the Fermi level.", "The resistivity times λ is 27.5 × 10⁻¹⁶ Ω m² along c, 38.5 along b and 42.9 along a, with a harmonic mean of 35.1."]}, "run_times": {"this_property": ["r²SCAN single point with band energies, 3 runs (16 atoms, 448 k-points, spin-polarised): from 35 s (bands at 75 k-points) to 70 s (bands at 320 k-points) on 16 vCPUs (AMD EPYC), summing to 2.7 min.", "BoltzTraP2, band interpolation and Boltzmann transport, 2 runs (16 atoms, 12 bands): 3 s (75 irreducible k-points) and 4 s (180 irreducible k-points) on 4 vCPUs (AMD EPYC).", "Together these used 44 vCPU-minutes."]}}